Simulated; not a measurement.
{"formula": "Ba3Lu4O9", "space_group": "R32", "property": "surface energy and band edges", "of": {"face": "(0 1 -1 2)", "termination": "half a plane of BaO, with O at 0.60 Å beneath it as cut"}, "method": {"name": "r²SCAN on a slab", "program": "dft"}, "notes": ["The cut leaves half of one plane on each side, and a face that ends in a whole plane can have very different values.", "The cut breaks 18.5 Ba–O (2.70 to 3.33 Å) and 5.6 Lu–O (2.16 to 2.17 Å) bonds per nm², for the two new faces together.", "The slab is bare and stoichiometric. A learned potential (PET-OMat) chose its cut and starting positions, from which r²SCAN relaxed it.", "The remaining notes are on the crystal's structure and ground state.", "The gap in r²SCAN is typically 20 to 30% too narrow, by our tests."], "caution": "Some of these results are doubtful; see the notes after them.", "structure": {"cell": {"a": 5.999, "c": 24.889}, "sites": [["Ba", "3a", 0, 0, 0], ["Ba", "6c", 0, 0, 0.4183], ["Lu", "6c", 0, 0, 0.157], ["Lu", "6c", 0, 0, 0.2819], ["O", "9d", 0.5498, 0, 0], ["O", "18f", 0.0121, 0.4611, 0.4436]], "relaxed_in": "r²SCAN", "starting_structure": "a calculated one from the Open Quantum Materials Database", "slab": {"atoms": 96, "thickness_A": 14.4, "surface_cell": {"a": 6.0, "b": 17.98, "gamma": 90.0}}}, "values": {"surface_energy_J_per_m2": null, "ionisation_energy_eV": null, "electron_affinity_eV": null}, "ground_state": {"method": "r²SCAN", "program": "dft", "energy_above_hull_meV_per_atom": 8, "magnetic_order": "none"}, "notes_on_the_results": {"notes": ["More than 3.5 Å below the face, neighbouring atoms move 0.5 Å against each other as the slab relaxes, so it may no longer be a piece of this crystal. So its figures are unreliable, and none is given as a value.", "The remaining notes are on the crystal's structure and ground state.", "The crystal lies 8 meV per atom above another structure of this formula, one from the Materials Project in space group R3."], "on_the_method": {"known_error": "None applies, since it gives no value."}}, "run_times": {"this_property": ["The learned potential PET-OMat, first guess at the structure, which DFT may not use (16 atoms): 10 s on 4 vCPUs (AMD EPYC).", "The learned potential PET-OMat, screening and relaxations of candidate slabs, 3 runs (at most 128 atoms): from 66 s (1 face) to 11 min (14 faces) on 16 vCPUs (AMD EPYC), summing to 14 min.", "r²SCAN single point, 8 runs (cell with vacuum): from 18 s (48 atoms, 16 k-points) to 2.3 min (96 atoms, 8 k-points) on 16 vCPUs, summing to 7.2 min.", "r²SCAN single point, 7 runs: from 17 s (16 atoms, 48 k-points) to 47 s (32 atoms, 48 k-points) on 4 vCPUs (AMD EPYC), summing to 3.8 min.", "r²SCAN relaxation in a fixed cell, 7 runs (cell with vacuum): from 13 s (32 atoms, 9 k-points, 6 steps) to 1.9 min (96 atoms, 3 k-points, 7 steps) on 16 vCPUs, summing to 6.1 min.", "r²SCAN single point with band energies, 3 runs (cell with vacuum): from 30 s (48 atoms, 16 k-points, bands at 12 k-points) to 3.0 min (80 atoms, 12 k-points, bands at 29 k-points) on 16 vCPUs (AMD EPYC), summing to 5.0 min.", "r²SCAN single point with band energies, 2 runs (16 atoms, bands at 1 k-point): 9 s (25 k-points) and 9 s (36 k-points) on 4 vCPUs (AMD EPYC).", "HSE06 single point with band energies (16 atoms, 25 k-points, bands at 4 k-points): 35 s on 16 vCPUs (AMD EPYC).", "HSE06 single point, 3 runs (cell with vacuum): from 4.2 min (32 atoms, 9 k-points) to 31 min (48 atoms, 6 k-points) on 16 vCPUs (AMD EPYC), summing to 51 min.", "Together these used 23 vCPU-hours.", "These runs were for 4 cuts of its faces together."]}}